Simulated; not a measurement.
{"formula": "Ga2SbAs", "space_group": "P-4m2", "property": "point defect", "of": {"defect": "Si on Ga's site"}, "method": {"name": "HSE06 supercell at one k-point, with the atoms held where r²SCAN+rVV10 left them after a search in PBEsol, and corrected for its size", "program": "VASP 6.6.1, with our DFT code for the band gap and the permittivities, and pydefect 0.10.1 for the correction", "known_error": "Twenty donors' levels were 0.13 eV from measured ones on average, but the eight deeper than 0.1 eV were 0.3 off and the worst 1.2."}, "notes": ["A shallow level's depth isn't the hybrid's own, since the model takes its mass and permittivity from the study in r²SCAN.", "The remaining notes are on the crystal's structure and ground state.", "The ground state's two gaps alone don't show whether spin–orbit coupling has inverted the bands.", "With spin–orbit coupling a gap in r²SCAN+rVV10 is usually too narrow, unless the bands are inverted, so it needn't be nearer the real one than the gap without."], "caution": "Some of these results are doubtful; see the notes after them.", "structure": {"cell": {"a": 4.157, "c": 5.88}, "sites": [["Ga", "2g", 0, 0.5, 0.2672], ["Sb", "1a", 0, 0, 0], ["As", "1c", 0.5, 0.5, 0.5]], "relaxed_in": "r²SCAN+rVV10", "starting_structure": "an ordered model of a disordered alloy, made by putting other elements into a structure from the Materials Project or the Crystallography Open Database and relaxing it with the learned potential PET-OMat"}, "values": {"host_band_gap_eV": 0.66, "stable_charges": [1, 0], "transition_levels": [{"charges": "+1/0", "above_valence_band_eV": 0.66, "below_conduction_band_eV": 0.0, "kind": "shallow donor"}]}, "ground_state": {"method": "r²SCAN+rVV10", "program": "our DFT code", "energy_above_hull_meV_per_atom": 35, "magnetic_order": "none"}, "notes_on_the_results": {"notes": ["Charges from +1 to −1 were calculated, in a supercell of 48 atoms whose images lie 11.0 Å apart. There, at one mean-value k-point, away from Γ, VASP relaxed nine defect structures with PBEsol, and then, with r²SCAN+rVV10, the best at each charge that the defect held. A relaxation stops, often at its first step in the second functional, once it is predicted to gain under 4 meV more in the first or 8 meV in the second, and that gain is counted. One that runs out of steps may have up to 50 meV left. The size correction (after Kumagai and Oba) uses a static permittivity of 15.9. Across a direct gap of only 0.32 eV that permittivity may be too large, and so the correction too small.", "VASP then ran HSE06 on two of the defect's structures and on the perfect cell, with the atoms held. Those are the states that were stable in r²SCAN or might become so, and the hybrid hasn't tested any other charge. The valence-band top is the perfect cell's highest level, moved by r²SCAN's step from its k-point to the true top, and the gap of 0.7 eV is HSE06's by our DFT code. These values leave out spin–orbit coupling, which narrows the ground state's gap by 0.18 eV.", "As the Fermi level rises through the gap, the defect's charge goes from +1 to 0. (+1/0) is shallow: no deeper state of its electron was found, and a hydrogen-like model with a calculated band mass of 0.068 free-electron masses binds it by under 0.01 eV. No negative state was found to be stable in the gap.", "Counting from the valence-band top, the study from r²SCAN+rVV10's energies, in the same gap, has (+1/0) shallow, under 0.01 eV from the conduction-band bottom by a hydrogen-like model.", "At a charge of +1, it has 2 As at 2.43 Å and 2 Sb at 2.57 Å, where Ga had 2 As at 2.49 Å and 2 Sb at 2.61 Å.", "At a charge of −1 the extra electrons spread widely from each of the search's usual starting structures that settled in PBEsol, whose conduction band lies too low. So four distorted starting structures were relaxed again at a k-point where that band lies 0.53 eV higher. The lowest structure that kept those electrons localised was relaxed in r²SCAN+rVV10 at the usual k-point, and kept them there too.", "With so narrow a gap in r²SCAN the bands are far from parabolic, so the band mass is rough, and so is a shallow level's depth. Only the nearest neighbours are listed, so longer bonds may be left out.", "The remaining notes are on the crystal's structure and ground state.", "In r²SCAN+rVV10, a gap as narrow as this crystal's is often half the real one, or less."]}, "run_times": {"this_property": ["Our DFT code, r²SCAN single point, 2 runs (4 atoms): 5 s (96 k-points) and 7 s (392 k-points) on 4 vCPUs (AMD EPYC).", "Our DFT code, r²SCAN single point with band energies, 4 runs (4 atoms): from 7 s (216 k-points, bands at 13 k-points) to 9 s (216 k-points, bands at 138 k-points) on 4 vCPUs (AMD EPYC), summing to 30 s.", "Our DFT code, HSE06 single point with band energies (4 atoms, 245 k-points, bands at 3 k-points): 44 s on 16 vCPUs (AMD EPYC).", "Our DFT code, r²SCAN DFPT Γ-point phonons, permittivity and Born charges with their ground state (4 atoms, 392 k-points, 4,400-point k-mesh for the density and further k-points of its own for the field's response): 47 s on 16 vCPUs (AMD EPYC).", "pydefect, finite-size charge corrections, 10 runs: 2 to 3 s each on 4 vCPUs (AMD EPYC), summing to 23 s.", "Its runs, timed or not, include those on the perfect crystal, and the semilocal search for the defect's structures."]}}